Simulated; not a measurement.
{"formula": "Ba7PS5", "space_group": "Cmcm", "property": "band gap", "method": {"name": "HSE06, without phonons or spin–orbit coupling", "program": "dft", "known_error": "In our tests HSE06 left no gap in two magnets that are measured to have one of about 1 eV or more."}, "notes": ["The calculation keeps the crystal's symmetry, so it could miss a gap that needs orbitals or charges to order, or atoms to pair.", "The remaining notes are on the crystal's structure and ground state.", "r²SCAN+rVV10 can give a metal moments that are too large, or that the real one lacks, and can choose the wrong order."], "caution": "The crystal's structure or ground state is in some doubt; see the notes after the results.", "structure": {"cell": {"a": 4.517, "b": 14.826, "c": 26.542}, "sites": [["Ba", "4c", 0, 0.4521, 0.25], ["Ba", "8f", 0, 0.0882, 0.6088], ["Ba", "8f", 0, 0.1861, 0.1799], ["Ba", "8f", 0, 0.3632, 0.5359], ["P", "4c", 0, 0.7945, 0.25], ["S", "4a", 0, 0, 0], ["S", "8f", 0, 0.2742, 0.0736], ["S", "8f", 0, 0.4546, 0.6433]], "relaxed_in": "r²SCAN+rVV10", "starting_structure": "a calculated one from the Alexandria database"}, "values": {"band_gap_eV": 0.0}, "ground_state": {"method": "r²SCAN+rVV10", "program": "dft", "energy_above_hull_meV_per_atom": 39, "band_gap_eV": 0.0, "magnetic_order": "ferromagnetic", "kind_of_order_is_decided_in_this_method": false}, "notes_on_the_results": {"notes": ["The bands touch, cross or nearly do, so any gap is under 0.05 eV.", "The band edges aren't followed once the gap has closed, so how far the bands overlap or have crossed is unknown.", "It isn't counted as a half-metal in HSE06: the minority spin has a gap of 1.58 eV, but the Fermi level lies at or beyond its upper edge.", "The remaining notes are on the crystal's structure and ground state.", "The magnetic order is undecided, since a rougher run with opposed spins, which are slight within the atomic spheres, ended near or below parallel spins and wasn't followed up.", "The ground state's Fermi level lies about 0.3 eV above a gap of about 1.0 eV, with 2 electrons between them for every 26 atoms."]}, "run_times": {"this_property": ["HSE06 single point with band energies (26 atoms, 15 k-points, bands at 8 k-points, spin-polarised): 2.3 min on 32 vCPUs (Intel Xeon)."]}}